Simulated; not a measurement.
{"formula": "Ba2In3PaTe6", "space_group": "C2/m", "property": "orbital make-up of the electronic states", "method": {"name": "r²SCAN+rVV10, with Löwdin's projections of the states", "program": "our DFT code", "known_error": "In our tests on 61 crystals, our DFT code and VASP agreed within 0.05 eV on a centre and 1 point on a share nine times in ten, but another choice of orbitals often changes a share by 10 to 60% of itself, and typically moves a centre by 0.1 eV, or by 0.3 for an early metal's d and 0.7 for a metal's p."}, "notes": ["Our DFT code projects the states on free atoms' orbitals, made orthogonal by Löwdin's method, and our own script averages over energy, so counts and shares are approximate.", "A shell's centre is the mean energy of the middle 80% of its filled states, over all its element's atoms, and its marks are the means around their 10% and 90% points. Its count includes its share of the bonds, so a formally empty shell has one too.", "In reality the 5f states of Pa are much changed by spin–orbit coupling and by correlation, which are left out, so their figures are only a rough guide.", "The shares of the highest filled and the lowest empty state are means over any states that are degenerate with them. Those within 0.3 eV can differ, since a flatter band nearby can outweigh that state.", "The rest of the states lies in shells that aren't named, such as most elements' outer s, or in no orbital, as between the atoms. Most metals' empty p shells aren't projected on, so their neighbours' counts and shares take in part of that weight.", "The empty d shell of Ba is projected on for the shares, and not for the counts.", "The d shells of Ba and Pa are wide enough to take in part of the neighbours' states, so their weight in the filled states can be too high.", "These states are calculated without spin–orbit coupling, which would split Ba 5p, In 5p and Te 5p.", "The remaining notes are on the crystal's structure and ground state.", "Few compounds of Pa have been made, so a missing competing phase is likelier than usual.", "Without spin–orbit coupling, a narrow gap in r²SCAN+rVV10 of a compound of Sb, Te, Hg or Tl can be too wide as well as too narrow.", "With spin–orbit coupling a gap in r²SCAN+rVV10 is usually too narrow, so it needn't be nearer the real one than the gap without."], "values": {"filled_shells": {"Ba 5p": {"electrons_per_atom": 6.0, "centre_eV": -13.6, "lower_mark_eV": -13.7, "upper_mark_eV": -13.0}, "In 5s": {"electrons_per_atom": 1.9, "centre_eV": -3.36, "lower_mark_eV": -5.2, "upper_mark_eV": -0.5}, "In 5p": {"electrons_per_atom": 1.2, "centre_eV": null, "lower_mark_eV": null, "upper_mark_eV": -1.6}, "Pa 6d": {"electrons_per_atom": 3.0, "centre_eV": null, "lower_mark_eV": null, "upper_mark_eV": -0.8}, "Pa 5f": {"electrons_per_atom": 1.7, "centre_eV": -1.18, "lower_mark_eV": -2.6, "upper_mark_eV": -0.3}, "Te 5s": {"electrons_per_atom": 1.7, "centre_eV": -10.62, "lower_mark_eV": -11.2, "upper_mark_eV": -9.5}, "Te 5p": {"electrons_per_atom": 4.6, "centre_eV": -2.19, "lower_mark_eV": -4.0, "upper_mark_eV": -1.1}}, "shares_within_0.3_eV_of_the_valence_band_top_percent": {"Te 5p": 36, "In 5s": 28, "Pa 5f": 24, "Ba 5d": 3, "Pa 6d": 2, "In 5p": 2, "Te 5s": 2, "the rest": 2}, "shares_within_0.3_eV_of_the_conduction_band_bottom_percent": {"Pa 5f": 90, "Ba 5d": 3, "Te 5p": 3, "In 5p": 3, "the rest": 1}, "shares_of_the_highest_filled_state_percent": {"Pa 5f": 45, "Te 5p": 28, "In 5s": 22, "Te 5s": 3, "In 5p": 1, "the rest": 1}, "shares_of_the_lowest_empty_state_percent": {"Pa 5f": 91, "Ba 5d": 6, "In 5p": 1, "the rest": 1}}, "structure": {"cell": {"a": 8.293, "b": 14.218, "c": 8.212, "beta": 109.07}, "sites": [["Ba", "4g", 0, 0.1661, 0], ["In", "2c", 0, 0, 0.5], ["In", "4h", 0, 0.335, 0.5], ["Pa", "2b", 0, 0.5, 0], ["Te", "4i", 0.2883, 0, 0.2438], ["Te", "8j", 0.2237, 0.3545, 0.233]], "relaxed_in": "r²SCAN+rVV10", "starting_structure": "a calculated one from the Alexandria database"}, "ground_state": {"method": "r²SCAN+rVV10", "program": "our DFT code", "energy_above_hull_meV_per_atom": 88, "magnetic_order": "none"}, "notes_on_the_results": {"notes": ["Part of In 5p lies far down, among the s bands, which pull its lower mark down to −10.7 eV, and can pull its centre too, which comes out at −3.72 eV, so neither is given as a value.", "Part of Pa 6d lies far down, among the s bands, which pull its lower mark down to −10.5 eV, and can pull its centre too, which comes out at −3.34 eV, so neither is given as a value.", "Energies are from the valence-band top, and states are counted down to −12 eV, or −17 for Ba 5p, In 5s, In 5p, Pa 6d, Te 5s and Te 5p. A shell may have gaps between its marks, so its centre is a mean and needn't be a level. Weight in a distant band can pull a mark far out, and the centre too.", "The highest energy at which Ba 5p holds most of the states is −13.43 eV, and the next band begins 2.00 eV above that."]}, "run_times": {"this_property": ["Our DFT code, r²SCAN+rVV10 single point with density of states, 2 runs (12 atoms, 100 k-points, 448-point k-mesh for the density of states): 79 to 85 s each on 16 vCPUs (Intel Xeon).", "Of these, the runs added for the analysis of the shells (methods run: r²SCAN+rVV10) used 21 vCPU-minutes.", "Of these, the runs added for the analysis of the band edges (methods run: r²SCAN+rVV10) used 23 vCPU-minutes.", "A calculation may also rest on runs that weren't added for it."]}}